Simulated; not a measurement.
{"formula": "Y3NbCo8", "space_group": "R3m", "property": "magnetocrystalline anisotropy and orbital moments", "method": {"name": "r²SCAN with spin–orbit coupling, in the projected form, by second variation, summed by tetrahedra, without the spins' canting", "program": "dft", "known_error": "On 20 ferromagnetic metals in our tests, given their measured structures and orders, it had the measured easy direction for 16 and the anisotropy constant within a factor of two for 10, but another order can reverse its sign. r²SCAN has no unique form for spins that can tilt. On 60 random magnets with small cells, in the DFT code but with smearing, older PAW data and coarser k-meshes, the spin–orbit part in its multicollinear form, which we trust less, differed from the projected form's by a median of 21%, and had the other sign for 6."}, "notes": ["The anisotropy field is 2K/M, the magnetic hardness is √(K/μ₀M²), and the bound on the energy product is for a coercivity as large as that field.", "The anisotropy is for 0 K, and includes the dipolar energy. We haven't tested the orbital moments against measurements.", "An element's sites are numbered as they come in the structure.", "The remaining notes are on the crystal's structure and ground state.", "r²SCAN puts the magnetic metals Cr, Fe and Co too low in energy beside many of their compounds, so one that has been made can seem unstable, most of all where that element is among its competing phases.", "r²SCAN can give a metal moments that are too large, or that the real one lacks, and can choose the wrong order."], "caution": "The crystal's structure or ground state is in some doubt; see the notes after the results.", "values": {"anisotropy_constant_MJ_per_m3": 0.079, "anisotropy_energy_meV_per_magnetic_atom": 0.011, "easy_axis": "c", "direction_is_clear_of_the_k_point_error": true, "anisotropy_field_T": 0.41, "magnetic_hardness_parameter": 0.64, "bound_on_the_energy_product_kJ_per_m3": 48, "spin_magnetisation_T": 0.49, "orbital_moments_μB": {"spins along c": {"Y1": -0.018, "Y2": -0.013, "Y3": -0.012, "Nb": -0.023, "Co1": 0.088, "Co2": 0.087, "Co3": 0.073, "Co4": 0.072}, "spins along a": {"Y1": -0.014, "Y2": -0.011, "Y3": -0.014, "Nb": -0.025, "Co1": 0.07, "Co2": 0.073, "Co3": 0.079, "Co4": 0.078}}}, "structure": {"cell": {"a": 4.999, "c": 24.438}, "sites": [["Y", "3a", 0, 0, 0], ["Y", "3a", 0, 0, 0.1261], ["Y", "3a", 0, 0, 0.5014], ["Nb", "3a", 0, 0, 0.6247], ["Co", "3a", 0, 0, 0.3131], ["Co", "3a", 0, 0, 0.8123], ["Co", "9b", 0.1643, 0.8357, 0.8993], ["Co", "9b", 0.1688, 0.8312, 0.3932]], "relaxed_in": "r²SCAN", "starting_structure": "a calculated one from the Alexandria database"}, "ground_state": {"method": "r²SCAN", "program": "dft", "energy_above_hull_meV_per_atom": 116, "magnetic_order": "ferrimagnetic", "kind_of_order_is_decided_in_this_method": false}, "notes_on_the_results": {"notes": ["Spin–orbit coupling is added to the collinear state by second variation. In r²SCAN the spin moments within atomic spheres are Y1 −0.26, Y2 −0.32, Y3 −0.28, Nb −0.73, Co1 1.43, Co2 1.40, Co3 1.40, Co4 1.40 μB. The magnetic atoms are taken to be those of Co1, Co2, Co3 and Co4.", "The easy axis is c. Spins at right angles to it, along a, cost 0.0109 meV per magnetic atom more, so K = 0.079 MJ/m³, to within about 0.029 from the k-points and how they are summed.", "In meV per magnetic atom, the energy along a less that along c is made of +0.0076 from spin–orbit coupling in second variation with smearing, +0.0033 from removing the smearing and +0.0000 from the dipolar fields between the atoms (without a sample's shape). Half the change in each element's spin–orbit energy is Y −0.0045, Nb +0.0041, Co +0.0072. That splits what two elements cause together equally between them, and would add up to the first part if second order were exact.", "Orbital moments are means over a site's atoms, projected on orthogonalised (Löwdin) atomic orbitals, in second variation, and positive where parallel to the atom's spin.", "The dipolar part is summed over the spin density of the run without spin–orbit coupling. It leaves out each atom's field on itself, taking an atom to be all the points that lie nearest to it. With touching spheres as the atoms, it would be −0.0001 meV per magnetic atom, in place of +0.0000.", "In its projected form, r²SCAN sees the spin density only along the direction that is being tested, so a tilt of the spins away from that direction has no exchange field. Symmetry lets the spins cant when they lie along some of these directions. The projected form leaves out the energy of that canting, which can exceed the whole anisotropy, and reverse its sign.", "The finest k-mesh has 2,048 points. The directions' energies are summed on it by tetrahedra, which have no smearing but converge more slowly with the k-mesh. The density, the spin and orbital moments and the elements' shares have a Gaussian smearing of 0.1 eV. The PAW data and the cutoff, of 561 eV, are the defaults of the DFT code.", "The remaining notes are on the crystal's structure and ground state.", "The magnetic order is undecided, since the lowest states are too close to rank with confidence."]}, "run_times": {"this_property": ["r²SCAN single point (12 atoms, 256 k-points, spin-polarised): 90 s on 4 vCPUs (Intel Xeon).", "NumPy and SciPy, dipolar sum over the spin density: 12 s on 4 vCPUs (Intel Xeon).", "r²SCAN single point with force-theorem magnetic anisotropy, continued from the converged state (12 atoms, 256 k-points, 2,048-point k-mesh for the non-self-consistent bands, spin-polarised): 17 min on 4 vCPUs (Intel Xeon).", "Together these used 74 vCPU-minutes."]}}